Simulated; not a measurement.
{"formula": "NiSBr", "space_group": "Pmmn", "property": "magnetic ground state among collinear orders", "method": {"name": "r²SCAN+rVV10", "program": "dft", "known_error": "On oxides and halides that come out as metals without a U in our tests, it told rightly whether a magnet has a net moment or is an antiferromagnet in 25 of 44, and gave moments to 32 of 38 that have no magnetic order. Its competing phases and elements may have used any of our builds. Put on one zero, their energies agreed within 0.13 meV per atom in nine of ten, but about one magnetic run in fifty ended in another state."}, "notes": ["The moments are spins alone, and a site's is that within a sphere whose radius is about 0.4 of its atom's shortest bond.", "Plain r²SCAN's moments in the antiferromagnetic metals that we tested were about right where the measured ones are large, but 1 to 2 μB too high where those are about 2 μB or less. Plain r²SCAN also gives moments, small or large, to many metals that have no magnetic order.", "Without a U, r²SCAN+rVV10 can turn an insulating oxide or halide with moments into a metal."], "caution": "Some of these results are doubtful; see the notes after them.", "structure": {"origin_choice": 2, "cell": {"a": 3.345, "b": 4.759, "c": 7.498}, "sites": [["Ni", "2a", 0.25, 0.25, 0.117], ["S", "2b", 0.25, 0.75, 0.0808], ["Br", "2b", 0.25, 0.75, 0.6545]], "relaxed_in": "r²SCAN+rVV10", "starting_structure": "a calculated one, made by putting other elements into a structure from the Materials Project or the Crystallography Open Database and relaxing it with the learned potential PET-OMat"}, "values": {"magnetic_order": "antiferromagnetic", "kind_of_order_is_decided_in_this_method": true, "net_moment_μB_per_formula_unit": 0.0, "site_moments_μB": {"Ni": [0.53, -0.53]}, "list_of_orders": [{"order": "the ground state's order (spins opposed in none of the Ni–Ni pairs at 3.34 Å, half at 3.39 Å, all at 4.75 Å and all at 7.49 Å)", "energy_meV_per_magnetic_atom": -19.1}, {"order": "spins opposed in all of the Ni–Ni pairs at 3.34 Å, half at 3.39 Å, all at 4.75 Å and all at 7.49 Å", "energy_meV_per_magnetic_atom": -18.7}, {"order": "spins opposed in none of the Ni–Ni pairs at 3.34 Å, half at 3.39 Å, all at 4.75 Å and half at 7.49 Å", "energy_meV_per_magnetic_atom": -18.7}, {"order": "spins opposed in all of the Ni–Ni pairs at 3.34 Å, half at 3.39 Å, all at 4.75 Å and none at 7.49 Å", "energy_meV_per_magnetic_atom": -16.5}, {"order": "no moments", "energy_meV_per_magnetic_atom": 0}]}, "ground_state": {"method": "r²SCAN+rVV10", "program": "dft", "energy_above_hull_meV_per_atom": 138}, "notes_on_the_results": {"notes": ["By their coarse meshes of k-points, the list's energies can be several meV off.", "Spins are parallel out to 3.35 Å, and opposed in half of the Ni–Ni pairs at 3.40 Å and in all at 4.76 Å. The spins form (011) layers 1.1 to 2.9 Å apart, two up and two down. The pairs that S bridges at over 140° are Ni–S–Ni at 4.76 Å (167°), all opposed.", "This is the lowest state found from 18 collinear starts. The list's distances and energies, per Ni, are from rougher runs with fewer k-points, on the structure relaxed from parallel spins. With the two compared states relaxed and with the full k-points, this state lies 25 meV per Ni below the state without moments. The list leaves out further states, from −16.2 up."]}}